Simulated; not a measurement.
{"formula": "MoFe2", "space_group": "P6_3/mmc", "property": "magnetocrystalline anisotropy and orbital moments", "method": {"name": "r²SCAN with spin–orbit coupling, in the projected form, by second variation, summed by tetrahedra, without the spins' canting", "program": "dft", "known_error": "On 20 ferromagnetic metals in our tests, given their measured structures and orders, it had the measured easy direction for 16 and the anisotropy constant within a factor of two for 10, but another order can reverse its sign. r²SCAN has no unique form for spins that can tilt. On 60 random magnets with small cells, in the DFT code but with smearing, older PAW data and coarser k-meshes, the spin–orbit part in its multicollinear form, which we trust less, differed from the projected form's by a median of 21%, and had the other sign for 6."}, "notes": ["The anisotropy is for 0 K, and includes the dipolar energy. We haven't tested the orbital moments against measurements.", "An element's sites are numbered as they come in the structure.", "The remaining notes are on the crystal's structure and ground state.", "r²SCAN puts the magnetic metals Cr, Fe and Co too low in energy beside many of their compounds, so one that has been made can seem unstable, most of all where that element is among its competing phases.", "r²SCAN can give a metal moments that are too large, or that the real one lacks, and can choose the wrong order."], "values": {"anisotropy_constant_MJ_per_m3": -0.4, "anisotropy_energy_meV_per_magnetic_atom": -0.049, "easy_plane_at_right_angles_to": "c", "direction_is_clear_of_the_k_point_error": true, "field_that_turns_it_out_of_the_plane_T": 0.63, "spin_magnetisation_T": 1.6, "orbital_moments_μB": {"spins along c": {"Mo": -0.011, "Fe1": 0.053, "Fe2": 0.043}, "spins along a": {"Mo": -0.016, "Fe1": 0.042, "Fe2": 0.047}}}, "structure": {"cell": {"a": 4.804, "c": 7.828}, "sites": [["Mo", "4f", "1/3", "2/3", 0.0607], ["Fe", "2a", 0, 0, 0], ["Fe", "6h", 0.8304, 0.6608, 0.25]], "relaxed_in": "r²SCAN", "starting_structure": "a calculated one from the Materials Project"}, "ground_state": {"method": "r²SCAN", "program": "dft", "energy_above_hull_meV_per_atom": 141, "magnetic_order": "ferromagnetic"}, "notes_on_the_results": {"notes": ["Spin–orbit coupling is added to the collinear state by second variation. In r²SCAN the spin moments within atomic spheres are Mo 0.15, Fe1 2.73, Fe2 2.71 μB.", "The spins lie in the plane at right angles to c. Along c they cost 0.049 meV per magnetic atom more, so K = −0.40 MJ/m³, to within about 0.02 from the k-points and how they are summed.", "In meV per magnetic atom, the energy along a less that along c is made of −0.045 from spin–orbit coupling in second variation with smearing, −0.004 from removing the smearing and −0.001 from the dipolar fields between the atoms (without a sample's shape). Half the change in each element's spin–orbit energy is Mo −0.071, Fe +0.029. That splits what two elements cause together equally between them, and would add up to the first part if second order were exact.", "Orbital moments are means over a site's atoms, projected on orthogonalised (Löwdin) atomic orbitals, in second variation, and positive where parallel to the atom's spin.", "As a magnet it has no easy axis, and so no magnetic hardness.", "The dipolar part is summed over the spin density of the run without spin–orbit coupling. It leaves out each atom's field on itself, taking an atom to be all the points that lie nearest to it.", "In its projected form, r²SCAN sees the spin density only along the direction that is being tested, so a tilt of the spins away from that direction has no exchange field. Symmetry lets the spins cant when they lie along some of these directions. The projected form leaves out the energy of that canting, which can exceed the whole anisotropy, and reverse its sign.", "The finest k-mesh has 2,560 points. The directions' energies are summed on it by tetrahedra, which have no smearing but converge more slowly with the k-mesh. The density, the spin and orbital moments and the elements' shares have a Gaussian smearing of 0.1 eV. The PAW data and the cutoff, of 561 eV, are the defaults of the DFT code."]}, "run_times": {"this_property": ["r²SCAN single point (12 atoms, 320 k-points, spin-polarised): 22 s on 4 vCPUs (Intel Xeon).", "NumPy and SciPy, dipolar sum over the spin density: 8 s on 4 vCPUs (Intel Xeon).", "r²SCAN single point with force-theorem magnetic anisotropy, continued from the converged state (12 atoms, 320 k-points, 2,560-point k-mesh for the non-self-consistent bands, spin-polarised): 4.7 min on 4 vCPUs (Intel Xeon).", "Together these used 21 vCPU-minutes."]}}